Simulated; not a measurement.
{"material": "amorphous Hf₀.₈Y₀.₂O₁.₁₆N₀.₅ on monolayer WSe₂", "family": "amorphous insulators on monolayer channels", "design": {"channel": "WSe2", "host": "Hf", "guest": "Y", "share": 0.2, "nitrogen": 0.3}, "what": "one cell of amorphous Hf₀.₈Y₀.₂O₁.₁₆N₀.₅", "formula": "Hf32Y8N20O46", "method": "Quenched from the melt with the learned potential PET-MAD, which also gave the vibrations, and relaxed with its cell in r²SCAN (our DFT code). The gap with vibrations is from one snapshot, so its difference from the gap at rest is noisy. A gap is at Γ. It passes over one filled level for every 20 anions, and up to as many empty ones that are spread over fewer than ten atoms. The optical permittivity is from r²SCAN in VASP.", "check_against_measurements": {"summary": "This method failed its check, against 20 barriers for holes by photoemission on MoS₂ and WS₂ of one or more layers. A change of insulator was 1.31 eV off (root mean square), where 0.5 was allowed and predicting no change gives 1.28. The values were 1.0 eV off, and the worst, one each of TiO₂ and ZnO, 2.5 eV. Three changes of channel on silica were 0.95 eV off, against 0.57. Six conduction edges by internal photoemission were from 0.4 eV too low to 1.4 eV too high. These figures are from before hydrogen was tethered to the anions in the melt. The channel's gap, which the barrier for electrons subtracts, is unchecked, as are the density, the permittivity and the bonds.", "properties": {}}, "caveats": ["By our own rule, a cell is partly crystallised if its cations' strongest Bragg peak is over half a perfect crystal's. Glassy ones have 0.15 to 0.4 of it, and some lie between.", "The hybrid's gaps of these glasses can miss those of real films by about 2 eV either way. Silica's is 9.9 eV against a measured 8.9 (Afanas'ev and Stesmans, 2000)."], "quench_ps": 14.1, "partly_crystallised": false, "density_g_cm3": 8.868, "optical_permittivity_zz": 5.054, "gap_ev": {"r2scan": 3.449, "hse06": 4.258, "dielectric_dependent_pbe0": 4.584, "dielectric_dependent_pbe0_with_vibrations": 4.537}, "cations": {"Hf": {"anions_around": 5.969, "median_bond_angstrom": 2.125}, "Y": {"anions_around": 7.125, "median_bond_angstrom": 2.361}}, "largest_force_left_ev_angstrom": 0.022, "structure_from_learned_potential": {"lattice_angstrom": [[11.159, 0.0, 0.0], [0.0, 11.159, 0.0], [0.0, 0.0, 11.159]], "sites_fractional": [["O", 0.0279, 0.1001, 0.5016], ["Y", 0.4944, 0.0937, 0.0863], ["O", 0.1656, 0.5729, 0.8645], ["O", 0.0534, 0.3159, 0.202], ["Hf", 0.3036, 0.0482, 0.808], ["Hf", 0.1468, 0.4182, 0.3223], ["Hf", 0.789, 0.8471, 0.6327], ["Hf", 0.7719, 0.1004, 0.0774], ["Hf", 0.1721, 0.23, 0.5627], ["Hf", 0.395, 0.5723, 0.2629], ["O", 0.3688, 0.0443, 0.253], ["N", 0.3316, 0.4152, 0.3689], ["O", 0.0111, 0.7844, 0.9973], ["O", 0.6598, 0.7104, 0.2821], ["O", 0.1072, 0.7751, 0.229], ["O", 0.017, 0.5469, 0.3398], ["O", 0.3437, 0.2535, 0.1374], ["Hf", 0.1712, 0.6532, 0.6951], ["O", 0.8651, 0.9521, 0.0066], ["O", 0.1264, 0.3511, 0.9794], ["O", 0.5432, 0.7311, 0.8705], ["N", 0.9403, 0.0021, 0.7096], ["O", 0.7148, 0.532, 0.8427], ["Hf", 0.7609, 0.3724, 0.7749], ["O", 0.5996, 0.2973, 0.8032], ["N", 0.5637, 0.2351, 0.3408], ["O", 0.2289, 0.5216, 0.1845], ["O", 0.3781, 0.8825, 0.8104], ["N", 0.6488, 0.1439, 0.5662], ["N", 0.5094, 0.4804, 0.154], ["N", 0.1277, 0.8238, 0.731], ["O", 0.6673, 0.4543, 0.3843], ["Hf", 0.5173, 0.7879, 0.6998], ["Hf", 0.4836, 0.0526, 0.5533], ["Hf", 0.632, 0.3148, 0.4993], ["Y", 0.9986, 0.1628, 0.3191], ["O", 0.8942, 0.7764, 0.2556], ["N", 0.5303, 0.8682, 0.0773], ["O", 0.3384, 0.0337, 0.9883], ["Hf", 0.9722, 0.8953, 0.1476], ["O", 0.8002, 0.979, 0.4986], ["Hf", 0.3917, 0.8174, 0.9793], ["Y", 0.5645, 0.566, 0.9678], ["O", 0.9224, 0.1953, 0.0258], ["N", 0.463, 0.6135, 0.4375], ["O", 0.2973, 0.2349, 0.8763], ["O", 0.7861, 0.3932, 0.5948], ["Hf", 0.6328, 0.109, 0.7796], ["Hf", 0.3548, 0.4933, 0.5353], ["O", 0.8225, 0.2133, 0.4147], ["Y", 0.1871, 0.1557, 0.0507], ["Hf", 0.9642, 0.1656, 0.8348], ["Hf", 0.4156, 0.3129, 0.7582], ["N", 0.1932, 0.628, 0.4934], ["O", 0.7517, 0.674, 0.0423], ["Hf", 0.0944, 0.4068, 0.7874], ["Hf", 0.7038, 0.0739, 0.3709], ["O", 0.2058, 0.0683, 0.6529], ["Hf", 0.2479, 0.9048, 0.2498], ["N", 0.012, 0.5425, 0.679], ["N", 0.9173, 0.3945, 0.8771], ["Hf", 0.0053, 0.8914, 0.8451], ["Y", 0.6897, 0.8593, 0.934], ["O", 0.6599, 0.2417, 0.1007], ["N", 0.6469, 0.0556, 0.9516], ["N", 0.6602, 0.7197, 0.6], ["Hf", 0.6351, 0.3695, 0.221], ["Hf", 0.652, 0.6282, 0.4447], ["O", 0.8658, 0.0384, 0.2368], ["O", 0.8368, 0.6129, 0.4419], ["Hf", 0.0886, 0.9394, 0.5825], ["O", 0.2417, 0.8439, 0.0719], ["O", 0.8012, 0.4366, 0.1696], ["Hf", 0.371, 0.2262, 0.3243], ["Hf", 0.05, 0.7223, 0.3968], ["Y", 0.888, 0.6113, 0.8896], ["Hf", 0.8591, 0.1307, 0.5901], ["Hf", 0.9337, 0.4851, 0.5248], ["Hf", 0.3319, 0.7576, 0.4738], ["N", 0.4497, 0.1211, 0.728], ["N", 0.8014, 0.187, 0.7622], ["N", 0.6443, 0.9261, 0.7259], ["O", 0.0472, 0.3545, 0.4703], ["Hf", 0.5479, 0.853, 0.2547], ["O", 0.1009, 0.0472, 0.8998], ["N", 0.039, 0.2533, 0.6987], ["Hf", 0.9542, 0.3786, 0.059], ["N", 0.3795, 0.7738, 0.2861], ["N", 0.1854, 0.8745, 0.4298], ["O", 0.1881, 0.2251, 0.3636], ["O", 0.3648, 0.64, 0.0242], ["Hf", 0.8264, 0.6225, 0.1936], ["O", 0.6463, 0.0203, 0.2051], ["O", 0.5655, 0.9596, 0.4097], ["O", 0.9643, 0.8084, 0.5316], ["O", 0.9694, 0.5641, 0.0772], ["Y", 0.3172, 0.4177, 0.0229], ["O", 0.4991, 0.3893, 0.5947], ["O", 0.8524, 0.7853, 0.8001], ["Y", 0.158, 0.6652, 0.0593], ["O", 0.1017, 0.0243, 0.1889], ["O", 0.3602, 0.1666, 0.4974], ["O", 0.4163, 0.8831, 0.5759], ["O", 0.3582, 0.6586, 0.657], ["O", 0.436, 0.4458, 0.8775], ["N", 0.2561, 0.3781, 0.6586]]}, "structure_after_r2scan": {"lattice_angstrom": [[11.143, 0.086, 0.108], [0.086, 11.206, -0.185], [0.108, -0.185, 11.161]], "sites_fractional": [["O", 0.0302, 0.0978, 0.5015], ["Y", 0.4928, 0.0891, 0.0866], ["O", 0.1515, 0.5808, 0.8617], ["O", 0.0582, 0.3104, 0.1977], ["Hf", 0.3043, 0.0506, 0.8107], ["Hf", 0.1521, 0.4099, 0.3206], ["Hf", 0.7942, 0.8463, 0.6324], ["Hf", 0.7716, 0.1013, 0.079], ["Hf", 0.1734, 0.2272, 0.564], ["Hf", 0.393, 0.5703, 0.2625], ["O", 0.3768, 0.0343, 0.2578], ["N", 0.3341, 0.4139, 0.3698], ["O", 0.0132, 0.7839, 0.9957], ["O", 0.6484, 0.7102, 0.2787], ["O", 0.1026, 0.7759, 0.2314], ["O", 0.0344, 0.5454, 0.357], ["O", 0.3429, 0.2459, 0.1432], ["Hf", 0.1696, 0.6564, 0.6943], ["O", 0.8675, 0.9534, 0.0062], ["O", 0.1258, 0.357, 0.9772], ["O", 0.5416, 0.7325, 0.8681], ["N", 0.9386, 0.0018, 0.7111], ["O", 0.714, 0.5359, 0.8412], ["Hf", 0.7599, 0.3768, 0.7717], ["O", 0.6006, 0.2999, 0.8011], ["N", 0.5683, 0.2292, 0.339], ["O", 0.2299, 0.5171, 0.185], ["O", 0.3798, 0.8862, 0.8094], ["N", 0.6488, 0.1415, 0.5661], ["N", 0.5067, 0.4778, 0.15], ["N", 0.1297, 0.8284, 0.7308], ["O", 0.6547, 0.4504, 0.3858], ["Hf", 0.5208, 0.7876, 0.6992], ["Hf", 0.4857, 0.0526, 0.5547], ["Hf", 0.6372, 0.3109, 0.4979], ["Y", 0.9995, 0.1664, 0.3234], ["O", 0.883, 0.785, 0.2469], ["N", 0.5237, 0.8718, 0.074], ["O", 0.3324, 0.0328, 0.9909], ["Hf", 0.9719, 0.8955, 0.1483], ["O", 0.8041, 0.9754, 0.4982], ["Hf", 0.3877, 0.8192, 0.9758], ["Y", 0.5601, 0.5701, 0.9668], ["O", 0.9182, 0.2004, 0.0261], ["N", 0.4606, 0.614, 0.4373], ["O", 0.305, 0.237, 0.8829], ["O", 0.7854, 0.3963, 0.5919], ["Hf", 0.6348, 0.1093, 0.7828], ["Hf", 0.3588, 0.4937, 0.5389], ["O", 0.8197, 0.2123, 0.4185], ["Y", 0.1802, 0.1566, 0.056], ["Hf", 0.9631, 0.1718, 0.8355], ["Hf", 0.4177, 0.3128, 0.7564], ["N", 0.2018, 0.6343, 0.4995], ["O", 0.7461, 0.6758, 0.0427], ["Hf", 0.0905, 0.4124, 0.7834], ["Hf", 0.7076, 0.068, 0.3681], ["O", 0.2096, 0.0672, 0.6528], ["Hf", 0.247, 0.9038, 0.252], ["N", 0.0103, 0.5424, 0.6689], ["N", 0.9152, 0.3971, 0.8787], ["Hf", 0.0033, 0.8943, 0.8485], ["Y", 0.6882, 0.8584, 0.9336], ["O", 0.655, 0.239, 0.0997], ["N", 0.6494, 0.0547, 0.951], ["N", 0.6679, 0.719, 0.596], ["Hf", 0.6327, 0.3703, 0.2194], ["Hf", 0.6465, 0.628, 0.44], ["O", 0.8665, 0.0439, 0.2377], ["O", 0.8271, 0.5983, 0.4051], ["Hf", 0.0894, 0.9426, 0.5867], ["O", 0.2383, 0.8428, 0.0746], ["O", 0.797, 0.4371, 0.1685], ["Hf", 0.3768, 0.2233, 0.3278], ["Hf", 0.0647, 0.7229, 0.4018], ["Y", 0.8864, 0.6158, 0.8968], ["Hf", 0.8576, 0.1283, 0.5898], ["Hf", 0.9312, 0.4864, 0.5149], ["Hf", 0.3364, 0.7605, 0.4777], ["N", 0.4519, 0.1207, 0.7303], ["N", 0.8021, 0.19, 0.7605], ["N", 0.646, 0.9248, 0.727], ["O", 0.0415, 0.349, 0.4659], ["Hf", 0.5406, 0.8563, 0.2514], ["O", 0.0995, 0.0526, 0.899], ["N", 0.0418, 0.2536, 0.6999], ["Hf", 0.9546, 0.3827, 0.0596], ["N", 0.3778, 0.771, 0.2865], ["N", 0.1876, 0.8737, 0.4323], ["O", 0.192, 0.222, 0.3647], ["O", 0.3634, 0.6421, 0.0218], ["Hf", 0.8186, 0.6279, 0.1997], ["O", 0.649, 0.0168, 0.2011], ["O", 0.5707, 0.9567, 0.4081], ["O", 0.9671, 0.8019, 0.5331], ["O", 0.9667, 0.5671, 0.0845], ["Y", 0.3214, 0.4051, 0.0243], ["O", 0.5007, 0.3896, 0.5953], ["O", 0.8545, 0.7864, 0.8008], ["Y", 0.1585, 0.6621, 0.0596], ["O", 0.1026, 0.0251, 0.1922], ["O", 0.3632, 0.1682, 0.5004], ["O", 0.4226, 0.8839, 0.5782], ["O", 0.3608, 0.6595, 0.6619], ["O", 0.4338, 0.4463, 0.877], ["N", 0.2555, 0.378, 0.6585]]}, "run_times": ["r²SCAN and HSE06 on the channel in our DFT code, 2 runs (3 to 12 atoms): 24 to 45 s each on 16 vCPUs (AMD EPYC, Intel Xeon).", "melt, quench and vibrations of the glass with PET-MAD, 6 runs (106 atoms): 1,800 to 2,693 s each on 4 vCPUs (AMD EPYC).", "r²SCAN relaxation of the glass in our DFT code, 6 runs (106 atoms): 135 to 585 s each on 16 vCPUs (AMD EPYC).", "levels of the glass in our DFT code, once with HSE06 and twice with dielectric-dependent PBE0, 6 runs (106 atoms): 565 to 1,145 s each on 16 vCPUs (AMD EPYC).", "melt and quench of the film with PET-MAD, 16 runs (131 atoms): 1,920 to 2,799 s each on 4 vCPUs (AMD EPYC).", "relaxation of the sheet on the film with PET-MAD and D3, 16 runs (167 atoms): 515 to 703 s each on 4 vCPUs (AMD EPYC).", "r²SCAN+rVV10 relaxation of the stack in our DFT code, 16 runs (167 atoms): 125 to 230 s each on 16 vCPUs (AMD EPYC)."]}